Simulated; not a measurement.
{"material": "amorphous SiO₂/largely crystalline HfO₂ with an oxide layer of Sc, at 3.6×10¹⁴ cations/cm²", "family": "thinner and thicker dipole layers between amorphous silica and largely crystalline hafnia", "design": {"dopant": "Sc", "codopant": null, "share": 50, "cations": 4}, "added_cations_1e14_per_cm2": {"Sc": 3.63}, "method": "Learned potentials made this structure. NEP89 quenched the two films, and PET-MAD relaxed them, and then, with every mass set to 25 u, melted the middle of the stack at 5000 K, held it at 3200 K for 4.5 ps, cooled it to 1400 K in 9 ps and then to 100 K, and relaxed it. r²SCAN at 500 eV (PAW, Γ point, dipole correction) then relaxed it for up to 12 steps, towards 0.12 eV/Å. Atoms tagged 0 stayed where the potentials put them, and those tagged 2 moved as one body. The undoped stacks' and crystalline oxides' values were calculated beforehand in the DFT code, with the same PAW files. A threshold shift is the vacuum step of a blank, which is the same stack with a layer of HfO₂, less this stack's. The blank's layer has as many cations as this one. What HSE06 adds to the blank is taken from a blank with eight. No cell was tested for whether bonds still join the silica to the hafnia.", "check_against_measurements": "At this dose the method failed its check. With La, Al and Y, mean shifts from the blank were 0.165 V off, where predicting no shift gives 0.166, though the three came out in the measured order. From the stack with no layer, which wasn't the check's zero, they were 0.05 V off. The measured values were interpolated or scaled from other doses, and the other elements and quantities are unchecked at this one. Measured with Sc alone, in other stacks: −0.05 V for a whole film of its oxide, with fixed charge taken out (Adachi et al., ECS Transactions 11(4), 157, 2007).", "limits": "There is no silicon channel, gate metal or fixed charge, and the layer was put at the interface by hand. The potentials have no explicit long-range electrostatics. PET-MAD's energies favour large dipoles more than r²SCAN's do, so it probably exaggerates differences between layers. The slab's free faces can set its gap. The melt's height is fixed by an assumed volume for each oxide, which the added thickness mostly repeats.", "note": "This is one small glass. Its step scatters from glass to glass by 0.6 to 1.2 V, depending on the layer, so only the mean of many is a prediction. A state's shares are as the DFT code divides it among the atoms, and another division would give other shares.", "zero_of_the_shifts": "The blank only adds HfO₂ to HfO₂, which should shift nothing, yet its vacuum step lies 0.21 ± 0.05 V from that of the stack with no layer, for an unknown cause. So the zero of these shifts is unsure by about that much, and those from the blank were mostly more negative than the measured ones. This layer's mean shift is negative from the blank and positive from the stack with no layer, so the calculation doesn't show which way it moves a threshold.", "threshold_shift_of_all_cells_V": {"mean": -0.007, "standard_error": 0.067, "cells": 128, "mean_from_the_stack_with_no_layer": 0.206}, "r2SCAN": {"vacuum_step_hafnia_less_silica_eV": -0.149, "slab_gap_eV": 3.895, "highest_filled_state_shares": {"O": 0.94, "Si": 0.0, "Hf": 0.06, "Sc": 0.0}, "lowest_empty_state_shares": {"O": 0.68, "Si": 0.31, "Hf": 0.01, "Sc": 0.0}, "threshold_shift_V": -1.771, "largest_force_left_eV_per_angstrom": 0.079, "dopants": {"Sc": {"effective_coordination_number": 4.55, "oxygen_bond_angstrom": 2.052, "share_of_its_oxygens_on_Si": 0.35, "share_of_its_oxygens_on_Hf": 0.71}}, "Si_O_Si_bridges": 40, "oxygens_on_one_Si": 15, "O_O_bonds": 0}, "structure_from_the_learned_potentials": {"cell_angstrom": [10.5, 10.5, 28.0], "elements": "O O O O O O O O Si O Si O O O Si O Si O O Si O Si O O Si Si Si O O O Si O O O Si O Si O O O Si O O O O O O O O Si Si Si Si O Si O O O O Si O O Si O Si O Si O O O Si Si Hf O O Hf Hf O O O O Hf O O O O O Hf O Hf O O O O Hf O O Hf O Hf O Hf O O O O O O Hf O O O O Hf Hf Hf O Hf O O Hf O O O Hf O Hf O O O Hf Hf O O Hf O Hf O O O Hf O Hf O Sc O O Sc Sc O O Sc O O", "tags": "0010101011011011001010000001111001010101011010001010001011110011101010112121222212122121111211212112121222112222121121221121221221221121111212111111111111", "positions_angstrom": [[5.346, 7.885, 5.705], [6.791, 5.822, 6.106], [5.505, 0.886, 11.995], [0.037, 2.566, 6.921], [4.216, 2.338, 9.971], [3.437, 4.273, 8.34], [8.408, 5.136, 12.495], [1.665, 0.792, 5.953], [6.143, 0.3, 13.397], [6.915, 2.06, 10.168], [1.586, 2.216, 6.715], [5.526, 3.492, 11.936], [1.421, 9.064, 11.033], [2.336, 8.826, 7.451], [8.103, 1.651, 9.23], [1.573, 2.954, 10.17], [7.77, 0.373, 6.554], [4.191, 5.452, 6.082], [1.874, 3.088, 13.888], [1.474, 7.513, 7.928], [0.89, 5.235, 15.009], [8.383, 5.905, 6.375], [7.542, 0.557, 8.149], [5.347, 9.317, 7.902], [9.937, 8.491, 6.165], [5.214, 8.133, 9.016], [2.143, 9.734, 6.09], [9.88, 2.987, 11.817], [4.902, 10.401, 14.414], [3.836, 8.557, 9.802], [0.82, 9.863, 12.321], [5.153, 6.782, 8.101], [8.458, 3.424, 8.24], [8.388, 7.586, 14.348], [2.932, 2.97, 9.155], [1.862, 9.667, 13.513], [5.375, 6.476, 6.504], [5.343, 6.197, 12.736], [8.534, 5.994, 8.0], [3.751, 7.707, 14.329], [9.028, 3.075, 6.743], [8.267, 7.674, 11.739], [7.176, 4.971, 9.943], [8.937, 9.77, 6.255], [9.764, 4.889, 10.131], [9.098, 7.178, 5.628], [3.725, 9.862, 5.649], [1.899, 6.135, 7.148], [9.626, 1.542, 9.707], [8.52, 4.809, 9.111], [3.831, 6.707, 13.1], [2.922, 4.879, 6.909], [5.168, 9.394, 6.273], [10.449, 7.977, 7.62], [8.468, 8.562, 13.066], [0.84, 8.941, 5.386], [6.258, 7.773, 10.151], [0.803, 0.868, 11.695], [9.85, 9.396, 12.793], [0.308, 2.102, 10.831], [6.382, 10.398, 5.84], [2.355, 1.893, 8.102], [2.52, 8.007, 10.553], [0.684, 5.104, 12.397], [2.575, 2.465, 15.226], [8.192, 1.866, 6.046], [1.558, 4.696, 13.705], [2.261, 3.598, 6.117], [1.715, 7.119, 9.458], [8.988, 4.465, 5.891], [9.749, 4.616, 11.786], [5.482, 2.204, 11.019], [4.022, 2.482, 22.189], [9.981, 0.917, 14.963], [2.733, 4.235, 22.559], [3.1, 9.466, 15.033], [1.357, 4.234, 21.089], [0.234, 9.485, 20.792], [8.014, 5.978, 20.598], [8.009, 9.479, 20.598], [4.011, 4.47, 17.891], [4.019, 9.482, 22.189], [6.785, 4.189, 18.91], [5.488, 5.983, 20.791], [5.173, 7.732, 22.61], [1.614, 4.19, 18.989], [2.761, 9.483, 20.606], [6.922, 6.329, 11.402], [9.433, 6.282, 16.698], [0.192, 4.515, 16.826], [6.391, 4.486, 14.899], [7.979, 7.731, 22.55], [7.275, 0.76, 19.041], [6.895, 5.841, 16.857], [1.356, 7.735, 21.09], [1.428, 6.112, 17.229], [2.728, 0.733, 22.56], [5.559, 0.771, 16.339], [9.711, 9.636, 17.349], [4.024, 5.982, 22.187], [6.935, 10.006, 16.784], [6.608, 4.234, 21.084], [4.549, 1.832, 17.779], [10.419, 7.735, 22.614], [5.175, 4.233, 22.611], [2.731, 7.735, 22.562], [3.006, 7.119, 11.796], [9.182, 3.964, 15.41], [9.267, 9.482, 22.181], [2.764, 5.986, 20.605], [0.237, 2.485, 20.793], [5.483, 9.485, 20.794], [1.783, 3.007, 16.607], [9.269, 2.484, 22.182], [8.546, 2.107, 15.381], [2.952, 9.294, 18.381], [5.17, 0.734, 22.613], [2.872, 2.597, 18.444], [7.977, 0.735, 22.546], [10.418, 0.734, 22.61], [0.157, 7.793, 17.41], [4.14, 9.871, 16.845], [7.98, 4.236, 22.559], [6.821, 7.753, 18.967], [6.6, 0.734, 21.081], [8.011, 2.492, 20.598], [7.926, 9.383, 18.419], [0.24, 5.986, 20.798], [10.422, 4.232, 22.612], [1.883, 0.766, 18.68], [1.354, 0.734, 21.088], [9.269, 5.982, 22.184], [6.976, 2.43, 16.818], [9.284, 7.669, 18.823], [6.603, 7.734, 21.08], [3.974, 7.618, 18.398], [2.906, 5.983, 18.535], [1.481, 7.9, 18.994], [6.825, 1.429, 14.383], [2.762, 2.48, 20.607], [8.063, 6.05, 18.452], [5.485, 2.485, 20.793], [8.114, 2.609, 18.543], [9.56, 1.976, 17.264], [8.061, 5.762, 15.11], [9.322, 4.343, 18.403], [2.338, 0.9, 15.448], [0.456, 0.556, 16.604], [4.996, 4.076, 13.704], [7.211, 9.646, 13.107], [4.16, 2.858, 15.189], [5.776, 4.172, 16.936], [3.144, 5.247, 13.535], [1.711, 9.074, 16.63]]}, "structure_after_r2SCAN": {"cell_angstrom": [10.5, 10.5, 28.0], "elements": "O O O O O O O O Si O Si O O O Si O Si O O Si O Si O O Si Si Si O O O Si O O O Si O Si O O O Si O O O O O O O O Si Si Si Si O Si O O O O Si O O Si O Si O Si O O O Si Si Hf O O Hf Hf O O O O Hf O O O O O Hf O Hf O O O O Hf O O Hf O Hf O Hf O O O O O O Hf O O O O Hf Hf Hf O Hf O O Hf O O O Hf O Hf O O O Hf Hf O O Hf O Hf O O O Hf O Hf O Sc O O Sc Sc O O Sc O O", "tags": "0010101011011011001010000001111001010101011010001010001011110011101010112121222212122121111211212112121222112222121121221121221221221121111212111111111111", "positions_angstrom": [[5.346, 7.885, 5.705], [6.791, 5.822, 6.106], [5.572, 1.102, 11.942], [0.037, 2.566, 6.921], [4.212, 2.373, 9.959], [3.437, 4.273, 8.34], [8.651, 5.417, 12.407], [1.665, 0.792, 5.953], [6.346, 0.619, 13.297], [6.908, 2.2, 10.064], [1.586, 2.216, 6.715], [5.574, 3.717, 11.79], [1.465, 9.205, 10.95], [2.336, 8.826, 7.451], [8.111, 1.671, 9.219], [1.569, 3.045, 10.121], [7.77, 0.373, 6.554], [4.191, 5.452, 6.082], [2.053, 3.378, 13.715], [1.474, 7.513, 7.928], [1.068, 5.604, 14.78], [8.383, 5.905, 6.375], [7.542, 0.557, 8.149], [5.347, 9.317, 7.902], [9.937, 8.491, 6.165], [5.214, 8.133, 9.016], [2.143, 9.734, 6.09], [9.967, 3.151, 11.829], [5.157, 10.685, 14.333], [3.854, 8.599, 9.764], [0.986, 10.016, 12.282], [5.153, 6.782, 8.101], [8.458, 3.424, 8.24], [8.352, 7.866, 14.143], [2.932, 2.97, 9.155], [2.105, 9.839, 13.401], [5.375, 6.476, 6.504], [5.519, 6.47, 12.654], [8.534, 5.994, 8.0], [3.995, 7.978, 14.3], [9.028, 3.075, 6.743], [8.423, 7.987, 11.545], [7.24, 5.065, 9.999], [8.937, 9.77, 6.255], [9.846, 4.916, 10.021], [9.098, 7.178, 5.628], [3.725, 9.862, 5.649], [1.899, 6.135, 7.148], [9.613, 1.604, 9.763], [8.52, 4.809, 9.111], [4.017, 6.973, 13.072], [2.922, 4.879, 6.909], [5.168, 9.394, 6.273], [10.449, 7.977, 7.62], [8.593, 8.845, 12.901], [0.84, 8.941, 5.386], [6.316, 7.853, 10.102], [0.912, 1.019, 11.677], [10.052, 9.549, 12.825], [0.331, 2.212, 10.83], [6.382, 10.398, 5.84], [2.355, 1.893, 8.102], [2.538, 8.101, 10.534], [0.909, 5.284, 12.175], [2.781, 2.766, 15.037], [8.192, 1.866, 6.046], [1.763, 4.977, 13.53], [2.261, 3.598, 6.117], [1.737, 7.164, 9.47], [8.988, 4.465, 5.891], [9.934, 4.782, 11.685], [5.512, 2.381, 10.952], [4.339, 2.971, 22.009], [10.193, 1.323, 14.778], [3.05, 4.724, 22.379], [3.359, 9.789, 14.927], [1.674, 4.723, 20.91], [0.552, 9.973, 20.613], [8.331, 6.466, 20.419], [8.326, 9.968, 20.418], [4.242, 4.954, 17.692], [4.336, 9.971, 22.01], [7.068, 4.658, 18.743], [5.805, 6.472, 20.612], [5.49, 8.221, 22.43], [1.876, 4.674, 18.787], [3.078, 9.971, 20.427], [7.123, 6.543, 11.382], [9.692, 6.72, 16.502], [0.472, 4.963, 16.65], [6.605, 4.81, 14.782], [8.296, 8.22, 22.371], [7.544, 1.228, 18.865], [7.136, 6.278, 16.704], [1.673, 8.224, 20.911], [1.708, 6.566, 16.99], [3.045, 1.221, 22.381], [5.784, 1.238, 16.187], [9.95, 10.042, 17.122], [4.342, 6.471, 22.007], [7.2, 10.498, 16.602], [6.925, 4.723, 20.904], [4.826, 2.369, 17.615], [10.736, 8.224, 22.434], [5.492, 4.722, 22.432], [3.048, 8.224, 22.383], [3.076, 7.344, 11.835], [9.414, 4.344, 15.278], [9.584, 9.971, 22.002], [3.081, 6.475, 20.426], [0.554, 2.973, 20.613], [5.8, 9.973, 20.614], [2.04, 3.382, 16.407], [9.586, 2.972, 22.003], [8.765, 2.504, 15.222], [3.203, 9.757, 18.243], [5.488, 1.222, 22.434], [3.127, 3.072, 18.274], [8.294, 1.224, 22.367], [10.734, 1.222, 22.431], [0.414, 8.223, 17.237], [4.365, 10.382, 16.729], [8.297, 4.724, 22.38], [7.107, 8.237, 18.773], [6.917, 1.223, 20.902], [8.328, 2.98, 20.419], [8.194, 9.855, 18.228], [0.557, 6.474, 20.618], [10.739, 4.721, 22.433], [2.158, 1.239, 18.527], [1.671, 1.223, 20.909], [9.586, 6.47, 22.005], [7.231, 2.866, 16.665], [9.572, 8.117, 18.658], [6.92, 8.223, 20.901], [4.24, 8.093, 18.21], [3.156, 6.475, 18.343], [1.756, 8.332, 18.82], [7.019, 1.811, 14.209], [3.08, 2.969, 20.427], [8.339, 6.515, 18.271], [5.802, 2.973, 20.614], [8.393, 3.06, 18.363], [9.813, 2.362, 17.099], [8.251, 6.094, 14.991], [9.589, 4.793, 18.199], [2.508, 1.211, 15.225], [0.687, 0.965, 16.41], [5.217, 4.333, 13.596], [7.441, 10.027, 12.901], [4.379, 3.069, 14.978], [6.032, 4.608, 16.852], [3.364, 5.494, 13.474], [1.973, 9.489, 16.492]]}, "run_times": ["melt and quench of 2 cells with the learned potential PET-MAD, 64 runs (154 atoms): 1,883 to 4,346 s each on 4 vCPUs (AMD EPYC, Intel Xeon).", "r²SCAN relaxation, 128 runs (154 atoms): 101 to 874 s each on 16 vCPUs (AMD EPYC, Intel Xeon).", "HSE06 single point, 4 runs (154 atoms): 328 to 434 s each on 16 vCPUs (AMD EPYC)."]}